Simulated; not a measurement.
{"formula": "Mg2Pt5Ga", "space_group": "Pbam", "property": "vacancy", "of": {"defect": "Ga vacancy", "charge": 0}, "method": {"name": "r²SCAN supercell, relaxed in a fixed cell", "program": "dft", "known_error": "In 25 pure metals the vacancy's energy was 0.3 eV from the measured one on average and up to 1.1 eV off; no alloy or metallic compound was checked, and of magnetic compounds only two oxides, whose O vacancies were 0.3 and 0.9 eV too high."}, "notes": ["It is in a supercell of 64 atoms that repeats every 9.7 Å.", "In the compound the chemical potential of Ga is at most its element's, and wherever it is lower, the vacancy costs less by as much.", "The values leave out spin–orbit coupling."], "structure": {"cell": {"a": 5.5, "b": 10.846, "c": 4.025}, "sites": [["Mg", "4g", 0.1959, 0.1385, 0], ["Pt", "2b", 0, 0, 0.5], ["Pt", "4g", 0.2043, 0.3908, 0], ["Pt", "4h", 0.0482, 0.7427, 0.5], ["Ga", "2d", 0, 0.5, 0.5]], "relaxed_in": "r²SCAN", "starting_structure": "a calculated one from the Alexandria database"}, "values": {"formation_energy_with_its_atom_put_in_its_element_eV": 3.41, "the_same_with_no_atom_moved_eV": 3.55, "element_as": "α-Ga (space group Cmce)", "change_of_net_moment_muB": 0.0}, "ground_state": {"method": "r²SCAN", "program": "dft", "energy_above_hull_meV_per_atom": 0, "magnetic_order": "none"}, "notes_on_the_results": {"notes": ["Relaxing moves the nearest atoms: 8 Pt by under 0.01 Å on average; 4 Mg by 0.10 Å inwards.", "A learned potential (PET-OMat) gave DFT its first guess, and found no other low minimum by pushing the atoms around this vacancy."]}, "run_times": {"this_property": ["The learned potential PET-OMat, relaxations of a supercell with a vacancy (63 atoms, 1 defect position): 46 s on 16 vCPUs (AMD EPYC).", "r²SCAN relaxation in a fixed cell, 2 runs (16 k-points, 4 steps): 19 s (64 atoms) and 31 s (63 atoms) on 16 vCPUs (AMD EPYC).", "r²SCAN single point, 5 runs: from 16 s (63 atoms, 16 k-points) to 95 s (63 atoms, 144 k-points) on 16 vCPUs (AMD EPYC), summing to 3.4 min.", "r²SCAN single point (16 atoms, 64 k-points): 28 s on 4 vCPUs (Intel Xeon).", "Together these used 82 vCPU-minutes.", "Its runs, timed or not, include those on the perfect crystal, but not any shared ones behind its element's energy."]}}